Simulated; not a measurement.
{"formula": "Au4BiSb3", "space_group": "Pm-3m", "property": "optical response and colour of a metal", "method": {"name": "r²SCAN", "program": "dft", "known_error": "In our tests on 21 metals, its reflectance near 633 nm missed the measured one by 4 percentage points in the median, but by 19 to 28 in copper, TiN and AuAl₂, and in an earlier test by 38 in VN."}, "notes": ["The spectrum is that of independent particles, without local fields or spin–orbit coupling. The free electrons' damping isn't calculated, but taken as 0.1 eV. The transitions between bands are smeared by 0.1 eV, and their lifetimes, which would smooth peaks and dips, are left out.", "A reflectance is a flat surface's at normal incidence, and the colour is that of its mirror reflection in daylight. They and ε are means over polarisations. The film is free-standing and has that mean ε, and the sunlight is AM1.5G. The sphere is far smaller than the wavelength, and a value for a range is a mean over photon energy. The dip is the lowest clear local minimum from 390 to 750 nm, and its place is only rough.", "r²SCAN puts the filled d bands of Au too high, so any transitions from them begin too low, in a true metal by some tenths of an eV.", "The lowest plasmon is taken as the first energy at which ε₁ rises through zero with an ε₂ under 2, or under 5 if that zero is sharp. The strongest peak of energy loss can lie far higher. Over 8 eV ε₁ often grazes zero, so the plasmon can be many eV wide, and another zero could have counted. Its energy hasn't been tested against measurement."], "structure": {"cell": {"a": 5.75}, "sites": [["Au", "1a", 0, 0, 0], ["Au", "3c", 0, 0.5, 0.5], ["Bi", "1b", 0.5, 0.5, 0.5], ["Sb", "3d", 0.5, 0, 0]], "relaxed_in": "r²SCAN", "starting_structure": "a calculated one from the Alexandria database"}, "values": {"unscreened_plasma_energy_of_free_electrons_eV": 9.34, "lowest_plasmon_eV": 9.49, "interband_onset_eV": null, "reflectance_percent": {"450 nm": 83, "550 nm": 77, "633 nm": 76, "650 nm": 77}, "permittivity_at_633_nm": {"ε1": -22, "ε2": 23}, "dip_in_reflectance": {"wavelength_nm": 570, "reflectance_percent": 76}, "interband_ε2": {"0.5 eV": 59, "0.75 eV": 25, "1 eV": 22, "1.25 eV": 24, "1.5 eV": 22, "2 eV": 21, "3 eV": 6.6, "5 eV": 3.3}, "plasmonic_quality_−ε1/ε2_at_633_nm": 0.98, "colour_CIELAB": {"L*": 91, "a*": 0, "b*": -4, "C*": 4}, "sunlight_absorbed_by_an_opaque_piece_percent": 16, "daylight_through_a_10_nm_film_percent": 14, "absorption_of_a_small_sphere_in_water_um2_per_um3": {"400 to 700 nm": 7.2, "700 to 1350 nm": 1.8}, "mean_interband_ε2_from_800_to_2500_nm": 27}, "ground_state": {"method": "r²SCAN", "program": "dft", "energy_above_hull_meV_per_atom": 38, "magnetic_order": "none"}, "notes_on_the_results": {"notes": ["With the transitions between bands, the lowest plasmon lies at 9.49 eV, where the mean ε₁ rises through zero and ε₂, with the free electrons' part, is 1.5.", "Up to 8 eV, the mean ε₂ of the transitions between bands has a local peak of 3.4 at 4.8 eV. It is already over 1 at 0.3 eV, the lowest energy that is looked at, so no onset is given. A clear window, in which it stays under 1 just above the plasmon, is looked for only where the plasmon lies under 5 eV.", "The absorption of a small sphere of it in water has no strong, clear peak between 0.5 and 5 eV, but rises to 157 μm² per μm³ by 5 eV. The sphere's plasmon needs ε₁ near −3.5 and a small ε₂."]}, "run_times": {"this_property": ["r²SCAN single point with independent-particle optics (8 atoms, 500 k-points, 126 bands, k·p interpolation between the k-points): 32 s on 4 vCPUs (AMD EPYC)."]}}